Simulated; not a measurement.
{"formula": "GaAl2C", "space_group": "R-3m", "property": "relaxed structure and formation energy", "method": {"name": "r²SCAN", "program": "dft", "known_error": "On alloys and other crystals with few anions or none in our tests, it missed measured formation enthalpies by 0.05 eV per atom and volumes by 1.5% on average. Its competing phases and elements may have used any of our builds. Put on one zero, their energies agreed within 0.13 meV per atom in nine of ten, but about one magnetic run in fifty ended in another state."}, "notes": ["A learned potential took the relaxation's first steps, and DFT finished it. No distortion of lower symmetry was looked for, except any that an order of spins or orbitals brings, so the crystal may be unstable against one.", "The hull is built from a list of measured and predicted phases of these elements, in the same method. Most of those were relaxed by a learned potential and then loosely by DFT, which in a few left the potential's cell as it was.", "The states at the Fermi level are averaged over about 0.1 eV.", "Our list of phases has no other structure of this formula, so none was compared."], "structure": {"cell": {"a": 3.111, "c": 20.967}, "sites": [["Ga", "3a", 0, 0, 0], ["Al", "6c", 0, 0, 0.118], ["C", "3b", 0, 0, 0.5]], "relaxed_in": "r²SCAN", "before_relaxation": {"source": "a calculated one from the Alexandria database", "space_group": "R-3m", "cell": {"a": 3.12, "c": 21.187}, "sites": [["Ga", "3a", 0, 0, 0], ["Al", "6c", 0, 0, 0.118], ["C", "3b", 0, 0, 0.5]]}}, "values": {"formation_energy_eV_per_atom": -0.023, "energy_above_hull_meV_per_atom": 106, "cohesive_energy_eV_per_atom": 4.43, "band_gap_eV": 0.0, "states_at_fermi_level_per_eV_per_atom": 0.1, "unenhanced_sommerfeld_coefficient_mJ_per_K2_per_mol_of_atoms": 0.24, "density_g_per_cm3": 3.85, "volume_Å3_per_atom": 14.65, "magnetic_order": "none", "dimensions_of_bonding": 3, "is_polar": false, "nearest_neighbours_Å": {"Al–C": 2.07, "Ga–Al": 2.47}, "neighbours": {"Ga": "2 Al at 2.47 Å (180° apart) and 6 Ga at 3.11 Å", "Al": "3 C at 2.07 Å, 1 Ga at 2.47 Å and 3 Al at 2.72 Å", "C": "6 Al at 2.07 Å [CAl₆ octahedron, angles 82 to 98°]"}, "lowest_mixture_of_other_formulas": [{"formula": "Al4C3", "space_group": "R-3m", "share_of_atoms": 0.583, "formation_energy_eV_per_atom": -0.22, "structure_is_from": "the Materials Project"}, {"formula": "Ga", "share_of_atoms": 0.25}, {"formula": "Al", "share_of_atoms": 0.167}], "energy_above_that_mixture_meV_per_atom": 106}, "notes_on_the_results": {"notes": ["Through its 3 C, Al shares edges with 3 Al, and corners with 9 Al (Al–C–Al 98 to 180°). That count leaves out Ga.", "The formation energy is relative to α-Ga, fcc Al and graphite.", "No moments survive from a start with parallel spins."]}, "run_times": {"relaxation_and_ground_state": ["The learned potential PET-MAD, first guess at the structure, which DFT may not use (4 atoms): 12 s on 4 vCPUs (AMD EPYC).", "r²SCAN single point, 3 runs (4 atoms): from 6 s (200 k-points, spin-polarised) to 8 s (675 k-points, spin-polarised, light settings) on 4 vCPUs (Intel Xeon), summing to 20 s.", "r²SCAN relaxation (4 atoms, 722 k-points, 6 steps): 9 s on 4 vCPUs (Intel Xeon).", "r²SCAN relaxation (4 atoms, 4,624 k-points, 5 steps): 14 s on 16 vCPUs (Intel Xeon).", "r²SCAN single point with band energies (4 atoms, 800 k-points, bands at 438 k-points): 13 s on 4 vCPUs (Intel Xeon).", "Together these used 7.3 vCPU-minutes."]}}